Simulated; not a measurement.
{"material": "amorphous SiO₂/largely crystalline HfO₂ with an oxide layer of 50% In and 50% Li, at 3.6×10¹⁴ cations/cm²", "family": "thinner and thicker dipole layers between amorphous silica and largely crystalline hafnia", "design": {"dopant": "Li", "codopant": "In", "share": 50, "cations": 4}, "added_cations_1e14_per_cm2": {"In": 1.81, "Li": 1.81}, "method": "Learned potentials made this structure. NEP89 quenched the two films, and PET-MAD relaxed them, and then, with every mass set to 25 u, melted the middle of the stack at 5000 K, held it at 3200 K for 4.5 ps, cooled it to 1400 K in 9 ps and then to 100 K, and relaxed it. r²SCAN at 500 eV (PAW, Γ point, dipole correction) then relaxed it for up to 12 steps, towards 0.12 eV/Å. Atoms tagged 0 stayed where the potentials put them, and those tagged 2 moved as one body. The undoped stacks' and crystalline oxides' values were calculated beforehand in the DFT code, with the same PAW files. A threshold shift is the vacuum step of a blank, which is the same stack with a layer of HfO₂, less this stack's. The blank's layer has as many cations as this one. What HSE06 adds to the blank is taken from a blank with eight. No cell was tested for whether bonds still join the silica to the hafnia.", "check_against_measurements": "At this dose the method failed its check. With La, Al and Y, mean shifts from the blank were 0.165 V off, where predicting no shift gives 0.166, though the three came out in the measured order. From the stack with no layer, which wasn't the check's zero, they were 0.05 V off. The measured values were interpolated or scaled from other doses, and the other elements and quantities are unchecked at this one. No measured shift was compared for In. No measured shift was compared for Li.", "limits": "There is no silicon channel, gate metal or fixed charge, and the layer was put at the interface by hand. The potentials have no explicit long-range electrostatics. PET-MAD's energies favour large dipoles more than r²SCAN's do, so it probably exaggerates differences between layers. The slab's free faces can set its gap. The melt's height is fixed by an assumed volume for each oxide, which the added thickness mostly repeats.", "note": "This is one small glass. Its step scatters from glass to glass by 0.6 to 1.2 V, depending on the layer, so only the mean of many is a prediction. A state's shares are as the DFT code divides it among the atoms, and another division would give other shares.", "zero_of_the_shifts": "The blank only adds HfO₂ to HfO₂, which should shift nothing, yet its vacuum step lies 0.21 ± 0.05 V from that of the stack with no layer, for an unknown cause. So the zero of these shifts is unsure by about that much, and those from the blank were mostly more negative than the measured ones.", "threshold_shift_of_all_cells_V": {"mean": -0.477, "standard_error": 0.083, "cells": 128, "mean_from_the_stack_with_no_layer": -0.264}, "r2SCAN": {"vacuum_step_hafnia_less_silica_eV": 0.214, "slab_gap_eV": 3.734, "highest_filled_state_shares": {"Si": 0.0, "O": 0.95, "Hf": 0.05, "In": 0.0, "Li": 0.0}, "lowest_empty_state_shares": {"Si": 0.09, "O": 0.58, "Hf": 0.08, "In": 0.24, "Li": 0.01}, "threshold_shift_V": -1.535, "largest_force_left_eV_per_angstrom": 0.098, "dopants": {"In": {"effective_coordination_number": 5.31, "oxygen_bond_angstrom": 2.135, "share_of_its_oxygens_on_Si": 0.27, "share_of_its_oxygens_on_Hf": 0.82}, "Li": {"effective_coordination_number": 3.65, "oxygen_bond_angstrom": 2.021, "share_of_its_oxygens_on_Si": 0.38, "share_of_its_oxygens_on_Hf": 0.75}}, "Si_O_Si_bridges": 44, "oxygens_on_one_Si": 8, "O_O_bonds": 0}, "structure_from_the_learned_potentials": {"cell_angstrom": [10.5, 10.5, 27.0], "elements": "Si Si O O O O Si Si O Si Si Si O O Si O O O O O Si Si Si O Si Si O O Si Si O Si O O O O O Si Si O O O O O O O O O O O Si O Si O O O Si O O O Si O O O O O O O O Si Si O O O O O Hf Hf Hf O O O Hf O O O O O Hf O Hf O Hf O O O O Hf O O Hf O Hf Hf Hf O O Hf Hf O Hf O O O O O Hf O O O O O Hf Hf Hf O Hf O Hf O O O O O O Hf O O O O O Hf O Hf O O In O Li In Li O", "tags": "11101110100010000010101010011111000100001110011001001010010111100110010111211111121212222121212112221222111211222212111221212112221111222222112111111111", "positions_angstrom": [[2.128, 2.971, 12.579], [8.146, 1.025, 9.009], [1.905, 5.704, 9.414], [2.651, 1.291, 7.053], [4.232, 5.322, 10.342], [6.399, 9.942, 11.792], [4.205, 6.756, 11.126], [8.625, 1.405, 5.944], [7.853, 7.8, 12.628], [2.862, 2.906, 6.984], [1.826, 6.92, 8.337], [10.411, 3.842, 5.894], [3.277, 6.612, 12.424], [6.499, 3.457, 7.217], [7.624, 4.631, 7.261], [4.256, 3.054, 6.062], [7.015, 5.874, 6.437], [8.949, 10.359, 5.521], [5.607, 7.302, 11.668], [7.37, 8.236, 5.396], [8.604, 2.023, 11.09], [3.783, 0.12, 7.091], [2.914, 4.466, 9.823], [3.461, 9.398, 6.06], [6.793, 8.384, 11.552], [7.291, 8.768, 8.602], [8.755, 1.414, 7.587], [9.358, 5.806, 13.271], [0.111, 6.018, 12.129], [8.513, 4.976, 10.359], [8.452, 1.511, 12.586], [2.018, 10.461, 12.214], [2.096, 7.242, 5.191], [6.136, 8.044, 7.712], [7.091, 1.838, 5.458], [3.116, 3.59, 13.69], [9.135, 4.276, 6.807], [0.604, 6.722, 5.678], [6.324, 7.329, 6.248], [3.176, 3.6, 8.442], [2.448, 7.426, 14.785], [2.722, 1.391, 12.444], [9.132, 3.526, 10.829], [7.843, 4.937, 8.825], [9.776, 2.42, 5.312], [7.444, 8.154, 10.062], [1.515, 8.394, 8.923], [1.421, 3.504, 6.477], [3.222, 7.095, 7.513], [9.817, 5.962, 10.681], [3.409, 7.758, 6.035], [8.639, 8.682, 7.643], [7.763, 6.196, 12.949], [4.869, 7.239, 5.526], [3.705, 7.982, 10.19], [10.0, 7.893, 5.413], [8.78, 8.806, 5.994], [0.677, 2.462, 13.321], [7.026, 10.352, 8.85], [7.449, 5.376, 11.541], [2.323, 7.665, 13.193], [7.001, 5.807, 14.272], [0.992, 4.788, 12.648], [5.224, 0.85, 6.866], [3.758, 9.966, 8.552], [2.387, 3.474, 10.986], [0.85, 7.42, 12.471], [0.204, 5.249, 5.057], [0.657, 6.54, 7.295], [2.787, 9.157, 9.586], [5.748, 2.313, 6.345], [9.366, 0.927, 10.089], [6.187, 2.511, 18.309], [6.79, 0.819, 16.508], [7.861, 2.5, 21.937], [8.326, 7.419, 16.693], [7.56, 2.708, 16.663], [2.042, 9.177, 16.464], [4.841, 7.855, 17.846], [2.782, 9.214, 12.97], [4.007, 1.912, 16.545], [2.611, 6.004, 21.931], [6.948, 5.914, 16.337], [10.302, 2.502, 21.88], [6.088, 4.036, 16.094], [7.863, 5.998, 21.932], [2.604, 9.503, 21.935], [10.256, 7.755, 19.923], [9.007, 7.751, 21.51], [0.602, 4.578, 15.979], [6.42, 9.499, 20.41], [3.808, 9.744, 17.261], [9.008, 0.748, 21.512], [2.96, 7.399, 17.421], [7.533, 4.246, 20.12], [5.992, 6.082, 18.209], [8.449, 10.245, 14.648], [3.754, 0.751, 21.51], [5.006, 0.75, 19.925], [7.536, 0.747, 20.124], [4.399, 3.229, 15.167], [5.007, 7.749, 19.923], [3.754, 7.752, 21.507], [3.757, 4.252, 21.512], [10.085, 0.823, 14.187], [6.21, 9.429, 18.194], [3.549, 4.804, 16.296], [1.171, 6.004, 20.404], [7.292, 9.28, 16.216], [5.862, 7.657, 16.182], [6.421, 5.998, 20.409], [7.534, 7.751, 20.122], [5.006, 4.25, 19.927], [10.258, 0.751, 19.924], [0.581, 7.756, 16.277], [10.303, 6.003, 21.877], [2.029, 6.007, 16.319], [7.239, 1.974, 10.058], [9.007, 2.39, 17.96], [2.284, 7.755, 20.116], [2.286, 0.754, 20.119], [8.466, 4.676, 16.988], [6.42, 2.497, 20.41], [6.737, 0.474, 13.624], [1.168, 9.504, 20.405], [9.013, 9.713, 17.468], [5.141, 0.818, 17.73], [10.298, 9.504, 21.88], [1.171, 2.503, 20.407], [2.609, 2.503, 21.936], [5.975, 9.623, 14.706], [5.734, 2.077, 14.09], [0.733, 5.936, 18.203], [9.07, 2.491, 15.143], [5.045, 9.499, 21.878], [9.008, 4.248, 21.508], [5.051, 2.499, 21.884], [5.053, 6.003, 21.883], [7.856, 9.5, 21.943], [2.285, 4.253, 20.12], [1.037, 2.549, 18.259], [10.272, 4.079, 17.822], [10.257, 4.249, 19.922], [9.912, 7.943, 17.808], [0.499, 10.372, 12.73], [0.808, 0.227, 15.751], [10.37, 0.808, 17.756], [2.208, 10.202, 10.624], [5.834, 0.558, 10.32], [10.18, 4.04, 14.244], [4.976, 4.258, 18.016], [1.046, 9.452, 18.221]]}, "structure_after_r2SCAN": {"cell_angstrom": [10.5, 10.5, 27.0], "elements": "Si Si O O O O Si Si O Si Si Si O O Si O O O O O Si Si Si O Si Si O O Si Si O Si O O O O O Si Si O O O O O O O O O O O Si O Si O O O Si O O O Si O O O O O O O O Si Si O O O O O Hf Hf Hf O O O Hf O O O O O Hf O Hf O Hf O O O O Hf O O Hf O Hf Hf Hf O O Hf Hf O Hf O O O O O Hf O O O O O Hf Hf Hf O Hf O Hf O O O O O O Hf O O O O O Hf O Hf O O In O Li In Li O", "tags": "11101110100010000010101010011111000100001110011001001010010111100110010111211111121212222121212112221222111211222212111221212112221111222222112111111111", "positions_angstrom": [[2.006, 2.986, 12.477], [8.135, 1.031, 9.001], [1.877, 5.71, 9.404], [2.651, 1.291, 7.053], [4.201, 5.34, 10.326], [6.336, 10.021, 11.685], [4.17, 6.781, 11.1], [8.625, 1.405, 5.944], [7.787, 7.895, 12.604], [2.862, 2.906, 6.984], [1.826, 6.92, 8.337], [10.411, 3.842, 5.894], [3.264, 6.647, 12.409], [6.499, 3.457, 7.217], [7.624, 4.631, 7.261], [4.256, 3.054, 6.062], [7.015, 5.874, 6.437], [8.949, 10.359, 5.521], [5.573, 7.364, 11.585], [7.37, 8.236, 5.396], [8.564, 2.096, 11.033], [3.783, 0.12, 7.091], [2.891, 4.48, 9.804], [3.461, 9.398, 6.06], [6.744, 8.465, 11.512], [7.291, 8.768, 8.602], [8.755, 1.414, 7.587], [9.31, 5.931, 13.184], [0.058, 6.107, 12.035], [8.494, 5.036, 10.333], [8.331, 1.58, 12.504], [1.912, 10.5, 12.135], [2.096, 7.242, 5.191], [6.136, 8.044, 7.712], [7.091, 1.838, 5.458], [2.959, 3.665, 13.566], [9.135, 4.276, 6.807], [0.604, 6.722, 5.678], [6.324, 7.329, 6.248], [3.176, 3.6, 8.442], [2.338, 7.496, 14.683], [2.618, 1.418, 12.396], [9.11, 3.592, 10.816], [7.843, 4.937, 8.825], [9.776, 2.42, 5.312], [7.456, 8.171, 10.057], [1.486, 8.416, 8.855], [1.421, 3.504, 6.477], [3.222, 7.095, 7.513], [9.771, 6.049, 10.587], [3.409, 7.758, 6.035], [8.639, 8.682, 7.643], [7.71, 6.284, 12.872], [4.869, 7.239, 5.526], [3.606, 7.99, 10.178], [10.0, 7.893, 5.413], [8.78, 8.806, 5.994], [0.518, 2.512, 13.122], [7.026, 10.352, 8.85], [7.411, 5.453, 11.474], [2.276, 7.724, 13.099], [6.897, 5.845, 14.136], [0.906, 4.859, 12.524], [5.224, 0.85, 6.866], [3.758, 9.966, 8.552], [2.31, 3.468, 10.903], [0.836, 7.492, 12.323], [0.204, 5.249, 5.057], [0.657, 6.54, 7.295], [2.731, 9.185, 9.559], [5.748, 2.313, 6.345], [9.352, 0.984, 10.076], [6.0, 2.596, 18.104], [6.614, 0.91, 16.284], [7.653, 2.596, 21.74], [8.166, 7.499, 16.515], [7.381, 2.795, 16.486], [1.884, 9.26, 16.303], [4.665, 7.946, 17.654], [2.714, 9.274, 12.87], [3.836, 1.976, 16.337], [2.403, 6.1, 21.733], [6.783, 5.998, 16.189], [10.095, 2.598, 21.682], [5.914, 4.137, 15.948], [7.655, 6.094, 21.735], [2.396, 9.599, 21.737], [10.049, 7.851, 19.726], [8.8, 7.848, 21.312], [0.472, 4.638, 15.813], [6.213, 9.595, 20.212], [3.652, 9.824, 17.072], [8.8, 0.845, 21.314], [2.772, 7.503, 17.282], [7.326, 4.342, 19.923], [5.811, 6.173, 18.03], [8.308, 10.312, 14.511], [3.547, 0.847, 21.313], [4.799, 0.846, 19.728], [7.328, 0.843, 19.926], [4.246, 3.33, 15.028], [4.8, 7.845, 19.726], [3.547, 7.848, 21.31], [3.549, 4.348, 21.314], [9.94, 0.868, 14.053], [6.037, 9.523, 17.989], [3.395, 4.901, 16.166], [0.963, 6.1, 20.206], [7.131, 9.346, 16.047], [5.69, 7.728, 15.992], [6.213, 6.094, 20.211], [7.327, 7.847, 19.924], [4.799, 4.346, 19.729], [10.05, 0.847, 19.727], [0.411, 7.85, 16.076], [10.096, 6.1, 21.68], [1.868, 6.089, 16.194], [7.22, 2.031, 9.976], [8.807, 2.484, 17.793], [2.077, 7.851, 19.918], [2.078, 0.85, 19.921], [8.31, 4.754, 16.784], [6.212, 2.593, 20.213], [6.598, 0.596, 13.532], [0.96, 9.6, 20.207], [8.834, 9.796, 17.288], [4.969, 0.902, 17.533], [10.091, 9.6, 21.682], [0.964, 2.599, 20.209], [2.402, 2.599, 21.738], [5.817, 9.697, 14.519], [5.61, 2.222, 13.935], [0.542, 6.035, 18.01], [8.938, 2.552, 14.982], [4.838, 9.595, 21.68], [8.8, 4.344, 21.31], [4.844, 2.595, 21.686], [4.846, 6.099, 21.686], [7.648, 9.596, 21.745], [2.078, 4.349, 19.923], [0.845, 2.631, 18.052], [10.087, 4.161, 17.637], [10.05, 4.345, 19.724], [9.75, 8.024, 17.612], [0.387, 10.398, 12.616], [0.659, 0.324, 15.589], [10.168, 0.897, 17.572], [2.118, 10.259, 10.54], [5.782, 0.637, 10.248], [10.059, 4.091, 14.092], [4.793, 4.372, 17.831], [0.863, 9.538, 18.029]]}, "run_times": ["melt and quench of 2 cells with the learned potential PET-MAD, 64 runs (152 atoms): 3,425 to 6,943 s each on 4 vCPUs (AMD EPYC, Intel Xeon).", "r²SCAN relaxation, 128 runs (152 atoms): 103 to 882 s each on 16 vCPUs (AMD EPYC, Intel Xeon).", "HSE06 single point, 4 runs (152 atoms): 341 to 690 s each on 16 vCPUs (AMD EPYC, Intel Xeon)."]}